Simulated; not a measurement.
{"formula": "TaNb2Ru", "space_group": "P4/mmm", "property": "optical response and colour of a metal", "method": {"name": "r²SCAN", "program": "dft", "known_error": "In our tests on 21 metals, its reflectance near 633 nm missed the measured one by 4 percentage points in the median, but by 19 to 28 in copper, TiN and AuAl₂, and in an earlier test by 38 in VN."}, "notes": ["The spectrum is that of independent particles, without local fields or spin–orbit coupling. The free electrons' damping isn't calculated, but taken as 0.1 eV. The transitions between bands are smeared by 0.1 eV, and their lifetimes, which would smooth peaks and dips, are left out.", "A reflectance is a flat surface's at normal incidence, and the colour is that of its mirror reflection in daylight. They and ε are means over polarisations. The film is free-standing and has that mean ε, and the sunlight is AM1.5G. The sphere is far smaller than the wavelength, and a value for a range is a mean over photon energy. The dip is the lowest clear local minimum from 390 to 750 nm, and its place is only rough.", "The lowest plasmon is taken as the first energy at which ε₁ rises through zero with an ε₂ under 2, or under 5 if that zero is sharp. The strongest peak of energy loss can lie far higher. Over 8 eV ε₁ often grazes zero, so the plasmon can be many eV wide, and another zero could have counted. Its energy hasn't been tested against measurement."], "caution": "The crystal's structure or ground state is in some doubt; see the notes after the results.", "structure": {"cell": {"a": 4.561, "c": 3.218}, "sites": [["Ta", "1a", 0, 0, 0], ["Nb", "2e", 0, 0.5, 0.5], ["Ru", "1c", 0.5, 0.5, 0]], "relaxed_in": "r²SCAN", "starting_structure": "a calculated one from the Alexandria database"}, "values": {"unscreened_plasma_energy_of_free_electrons_eV": 5.81, "least_unscreened_plasma_energy_over_polarisations_eV": 5.61, "polarisation_of_plasmon_and_onset": "none, as they are those of the mean ε", "lowest_plasmon_eV": 14.1, "interband_onset_eV": null, "reflectance_percent": {"450 nm": 65, "550 nm": 71, "633 nm": 70, "650 nm": 69}, "permittivity_at_633_nm": {"ε1": -10, "ε2": 50}, "dip_in_reflectance": {"wavelength_nm": 740, "reflectance_percent": 66}, "interband_ε2": {"0.5 eV": 81, "0.75 eV": 67, "1 eV": 54, "1.25 eV": 47, "1.5 eV": 48, "2 eV": 47, "3 eV": 15, "5 eV": 17}, "plasmonic_quality_−ε1/ε2_at_633_nm": 0.2, "colour_CIELAB": {"L*": 87, "a*": -2, "b*": 5, "C*": 5}, "sunlight_absorbed_by_an_opaque_piece_percent": 31, "daylight_through_a_10_nm_film_percent": 11, "width_of_hyperbolic_range_eV": 0.0, "absorption_of_a_small_sphere_in_water_um2_per_um3": {"400 to 700 nm": 10, "700 to 1350 nm": 2.9}, "mean_interband_ε2_from_800_to_2500_nm": 58}, "ground_state": {"method": "r²SCAN", "program": "dft", "energy_above_hull_meV_per_atom": 58, "magnetic_order": "none"}, "notes_on_the_results": {"notes": ["The free electrons' plasma energy is 5.81 eV (5.9 across c and 5.6 along c). The mean ε₁ first rises through zero at 1.23 eV, but with an ε₂ of 49 that is too damped to count as a plasmon. The lowest zero that is sharp, or has little loss, is the plasmon at 14.10 eV.", "Up to 8 eV, the mean ε₂ of the transitions between bands has a local peak of 18 at 4.4 eV. It is already over 1 at 0.3 eV, the lowest energy that is looked at, so no onset is given. A clear window, in which it stays under 1 just above the plasmon, is looked for only where the plasmon lies under 5 eV.", "The absorption of a small sphere of it in water has no strong, clear peak between 0.5 and 5 eV, but rises to 31 μm² per μm³ by 5 eV. The sphere's plasmon needs ε₁ near −3.5 and a small ε₂.", "From 3.56 eV to 4.33 eV, ε₁ is negative for one polarisation and positive for another, and that is the widest of several such stretches. But to count as hyperbolic it has to be larger in size than ε₂ in both, and no such range is 0.05 eV wide. Within that stretch it comes nearest at 3.92 eV, where ε is 2.2 + 16i across c and −2.6 + 12i along c.", "The remaining notes are on the crystal's structure and ground state.", "Another structure of this formula, one from OQMD in space group F-43m, lies 40 meV per atom below the crystal."]}, "run_times": {"this_property": ["r²SCAN single point with independent-particle optics (4 atoms, 882 k-points, 441-point k-mesh for the optics, 69 bands, k·p interpolation between the k-points): 56 s on 4 vCPUs (Intel Xeon)."]}}